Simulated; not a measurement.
{"formula": "WFePt2", "space_group": "Pmmm", "property": "orbital make-up of the electronic states", "method": {"name": "r²SCAN, with Löwdin's projections of the states", "program": "our DFT code", "known_error": "In our tests on 61 crystals, our DFT code and VASP agreed within 0.05 eV on a centre and 1 point on a share nine times in ten, but another choice of orbitals often changes a share by 10 to 60% of itself, and typically moves a centre by 0.1 eV, or by 0.3 for an early metal's d and 0.7 for a metal's p."}, "notes": ["Our DFT code projects the states on free atoms' orbitals, made orthogonal by Löwdin's method, and our own script averages over energy, so counts and shares are approximate.", "A shell's centre is the mean energy of the middle 80% of its filled states, over all its element's atoms, and its marks are the means around their 10% and 90% points. Its count includes its share of the bonds, so a formally empty shell has one too.", "Energies are from the Fermi level, and states are counted down to −12 eV, or −17 for W 5d. A shell may have gaps between its marks, so its centre is a mean and needn't be a level. Weight in a distant band can pull a mark far out, and the centre too.", "Densities of states are of both spins, and are converged to about 5%, except beside narrow peaks and in dips. Those at the Fermi level are averaged over about 0.1 eV, so beside a steep edge they take in its tail.", "The rest of the states lies in shells that aren't named, such as most elements' outer s, or in no orbital, as between the atoms. Most metals' empty p shells aren't projected on, so their neighbours' counts and shares take in part of that weight.", "These states are calculated without spin–orbit coupling, which would split Pt 5d and W 5d.", "The remaining notes are on the crystal's structure and ground state.", "r²SCAN puts the magnetic metals Cr, Fe and Co too low in energy beside many of their compounds, so one that has been made can seem unstable, most of all where that element is among its competing phases.", "r²SCAN can give a metal moments that are too large, or that the real one lacks, and can choose the wrong order."], "structure": {"cell": {"a": 2.736, "b": 3.949, "c": 5.399}, "sites": [["W", "1a", 0, 0, 0], ["Fe", "1c", 0, 0, 0.5], ["Pt", "2t", 0.5, 0.5, 0.251]], "relaxed_in": "r²SCAN", "starting_structure": "a calculated one from the Alexandria database"}, "values": {"filled_shells": {"W 5d": {"electrons_per_atom": 5.0, "centre_eV": -3.43, "lower_mark_eV": -6.8, "upper_mark_eV": -0.7}, "Fe 3d": {"electrons_per_atom": 6.6, "centre_eV": -3.41, "lower_mark_eV": -5.7, "upper_mark_eV": -1.1}, "Pt 5d": {"electrons_per_atom": 8.9, "centre_eV": -4.55, "lower_mark_eV": -6.8, "upper_mark_eV": -2.0}}, "states_at_the_fermi_level_per_eV_per_atom": 0.54, "mean_states_per_eV_per_atom_in_ranges_from_the_fermi_level": {"−1.5 to 0 eV": 0.62, "−0.3 to 0 eV": 0.5, "0 to 0.3 eV": 0.7, "0 to 1.5 eV": 0.92}, "shares_at_the_fermi_level_percent": {"W 5d": 39, "Pt 5d": 27, "Fe 3d": 24, "the rest": 10}, "states_at_the_fermi_level_per_eV_per_atom_of_its_element": {"W 5d": 0.85, "Fe 3d": 0.51, "Pt 5d": 0.29}}, "ground_state": {"method": "r²SCAN", "program": "our DFT code", "energy_above_hull_meV_per_atom": 60, "magnetic_order": "antiferromagnetic"}, "notes_on_the_results": {"notes": ["Within 1.5 eV of the Fermi level the density of states, per eV and atom and averaged over about 0.1 eV, is highest (1.06) at +0.70 eV. Within 1.5 eV of the Fermi level it is lowest (0.44) at −0.50 eV."]}, "run_times": {"this_property": ["Our DFT code, r²SCAN single point with density of states (8 atoms, 468 k-points, 2,448-point k-mesh for the density of states, spin-polarised): 48 s on 16 vCPUs (Intel Xeon)."]}}